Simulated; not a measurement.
{"material": "amorphous SiO₂/largely crystalline HfO₂ with an oxide layer of 75% Mo and 25% Dy", "family": "dipole layers between amorphous silica and largely crystalline hafnia", "design": {"dopant": "Mo", "codopant": "Dy", "share": 25}, "added_cations_1e14_per_cm2": {"Dy": 1.81, "Mo": 5.44}, "method": "Learned potentials made this structure. NEP89 quenched the two films, and PET-MAD relaxed them, and then, with every mass set to 25 u, melted the middle of the stack at 5000 K, held it at 3200 K for 4.5 ps, cooled it to 1400 K in 9 ps and then to 100 K, and relaxed it. r²SCAN in our DFT code at 500 eV (PAW, Γ point, dipole correction) then relaxed it for up to 12 steps, towards 0.12 eV/Å. Atoms tagged 0 stayed where the potentials put them, and those tagged 2 moved as one body. The undoped stacks' and crystalline oxides' values were calculated beforehand in our DFT code, with the same PAW files. A threshold shift is the vacuum step of a blank, which is the same stack with a layer of HfO₂, less this stack's. The learned potential is poor for open 4f shells, so it melted Y in place of Dy, and only the DFT relaxation tells the two apart. There Dy is trivalent, with its 4f electrons held in the core, so their levels are left out of the gap.", "check_against_measurements": "This method missed its check: for six elements, differences between mean shifts were 0.32 V off, where 0.25 was allowed and predicting no change gives 0.44. That supports a large change's direction, and not its size. The other quantities are unchecked. Measured with Dy alone, in other stacks: about −0.25 V from a 1 nm cap, of which an unknown share reached the interface (Van Elshocht et al., Journal of Vacuum Science and Technology B 27, 209, 2009). No measured shift was compared for Mo.", "limits": "There is no silicon channel, gate metal or fixed charge, and the layer was put at the interface by hand. The potentials have no explicit long-range electrostatics. PET-MAD's energies favour large dipoles more than r²SCAN's do, so it probably exaggerates differences between layers. The slab's free faces can set its gap. The melt's height is fixed by an assumed volume for each oxide, which the added thickness mostly repeats.", "note": "This is one small glass. Its step scatters from glass to glass by 0.6 to 1.2 V, depending on the layer, so only the mean of many is a prediction. A state's shares are as our DFT code divides it among the atoms, and another division would give other shares.", "caution": "Some of these results are doubtful; see the notes after them.", "zero_of_the_shifts": "The blank only adds HfO₂ to HfO₂, which should shift nothing, yet its vacuum step lies 0.26 ± 0.05 V from that of the stack with no layer, for an unknown cause. So the zero of these shifts is unsure by about that much, and those from the blank were mostly more negative than the measured ones. This layer's mean shift is negative from the blank and positive from the stack with no layer, so the calculation doesn't show which way it moves a threshold.", "threshold_shift_of_all_cells_V": {"mean": -0.153, "standard_error": 0.077, "cells": 123, "mean_from_the_stack_with_no_layer": 0.105}, "r2SCAN": {"vacuum_step_hafnia_less_silica_eV": -2.033, "slab_gap_eV": 1.555, "highest_filled_state_shares": {"Si": 0.0, "O": 0.97, "Hf": 0.0, "Dy": 0.0, "Mo": 0.03}, "lowest_empty_state_shares": {"Si": 0.01, "O": 0.37, "Hf": 0.02, "Dy": 0.0, "Mo": 0.6}, "threshold_shift_V": 0.121, "largest_force_left_eV_per_angstrom": 0.096, "dopants": {"Dy": {"effective_coordination_number": 4.6, "oxygen_bond_angstrom": 2.224, "share_of_its_oxygens_on_Si": 0.5, "share_of_its_oxygens_on_Hf": 0.5}, "Mo": {"effective_coordination_number": 4.15, "oxygen_bond_angstrom": 1.807, "share_of_its_oxygens_on_Si": 0.19, "share_of_its_oxygens_on_Hf": 0.5}}, "Si_O_Si_bridges": 41, "oxygens_on_one_Si": 14, "O_O_bonds": 0}, "structure_from_the_learned_potentials": {"cell_angstrom": [10.5, 10.5, 31.0], "elements": "Si Si O O O O Si Si O Si Si Si O O Si O O O O O Si Si Si O Si Si O O Si Si O Si O O O O O Si Si O O O O O O O O O O O Si O Si O O O Si O O O Si O O O O O O O O Si Si O O O O O O O O Hf Hf O Hf Hf O O Hf O O Hf Hf O O O Hf O O O O O O O Hf O O Hf Hf Hf Hf O O Hf Hf O O O Hf Hf O O O O O O Hf O O Hf Hf O O O O Hf O O Hf O O O Hf O Hf O Dy O O Mo O O O O O O O Mo O O O O O O Mo Mo O Mo O O O Mo Dy O O", "tags": "01010001011101111101010101100000111011110001101110110101101000011001101012222211222222211221121212121111111222211221222111212212121221111122111111111111111111111111111111111", "positions_angstrom": [[0.085, 1.847, 6.529], [0.948, 7.931, 9.427], [5.733, 1.923, 9.192], [1.42, 5.102, 10.647], [9.48, 2.924, 5.898], [9.494, 8.159, 6.469], [8.336, 3.964, 6.525], [1.085, 7.932, 12.624], [6.788, 7.422, 6.239], [2.471, 3.908, 11.109], [6.858, 1.071, 9.974], [2.624, 6.504, 16.166], [6.843, 3.628, 5.95], [3.272, 4.702, 12.33], [2.437, 5.248, 13.589], [5.802, 6.695, 18.582], [3.28, 5.961, 14.776], [2.124, 8.98, 13.463], [8.656, 5.58, 6.42], [10.083, 8.316, 13.051], [0.212, 9.227, 6.82], [10.38, 5.339, 10.187], [4.4, 2.756, 8.797], [1.319, 2.834, 16.663], [8.275, 7.118, 6.901], [8.354, 7.327, 10.149], [1.211, 8.188, 11.034], [4.267, 8.167, 5.458], [3.259, 9.254, 6.208], [3.869, 7.798, 8.576], [1.657, 8.867, 6.097], [5.261, 3.991, 6.211], [5.057, 1.128, 17.139], [6.892, 7.509, 10.801], [9.147, 4.093, 15.938], [4.216, 2.88, 5.586], [1.392, 6.422, 13.128], [6.506, 0.031, 12.601], [5.914, 8.767, 10.58], [3.586, 3.452, 10.007], [1.594, 2.156, 5.98], [10.28, 0.24, 6.333], [2.362, 7.375, 9.004], [4.617, 8.116, 9.934], [2.224, 8.089, 16.095], [8.092, 7.309, 8.521], [6.607, 9.973, 9.684], [1.654, 2.669, 11.647], [8.362, 1.562, 9.603], [3.715, 9.208, 7.779], [2.383, 2.842, 15.422], [9.127, 8.7, 10.617], [5.203, 6.975, 6.137], [8.929, 2.898, 13.535], [8.313, 3.641, 8.105], [7.91, 9.769, 12.822], [9.328, 9.424, 12.093], [0.012, 2.103, 8.131], [0.055, 6.587, 9.1], [4.516, 6.73, 7.577], [3.172, 1.799, 6.257], [5.078, 5.465, 5.511], [3.427, 1.845, 7.868], [9.062, 6.033, 10.88], [9.919, 3.79, 10.038], [3.462, 0.288, 5.701], [4.916, 3.97, 7.824], [2.632, 10.266, 19.695], [6.672, 1.272, 11.573], [9.313, 2.744, 8.999], [8.706, 2.785, 15.095], [0.502, 9.185, 8.439], [8.23, 0.87, 19.895], [4.321, 4.287, 23.729], [1.845, 2.532, 25.487], [4.654, 6.037, 25.541], [9.904, 2.53, 25.542], [1.845, 6.034, 25.488], [8.72, 7.436, 15.739], [10.441, 4.368, 17.384], [3.211, 9.534, 24.014], [7.094, 9.535, 25.486], [5.799, 7.783, 25.116], [0.547, 4.279, 25.117], [4.321, 0.785, 23.73], [1.794, 7.784, 23.528], [0.546, 7.78, 25.115], [8.329, 6.076, 21.889], [9.91, 9.838, 18.081], [0.55, 0.78, 25.117], [8.462, 9.533, 24.014], [3.141, 2.149, 18.683], [0.346, 7.834, 19.737], [9.574, 0.781, 23.729], [0.167, 0.958, 17.098], [7.044, 7.78, 23.529], [5.467, 9.459, 11.974], [1.845, 9.532, 25.487], [0.392, 9.467, 21.653], [7.095, 6.036, 25.488], [3.683, 6.135, 17.312], [5.535, 8.752, 20.536], [6.956, 4.467, 21.422], [5.122, 0.953, 19.95], [5.816, 2.794, 21.578], [1.728, 7.817, 21.352], [4.326, 2.826, 20.247], [3.21, 6.036, 24.014], [5.796, 0.783, 25.116], [4.653, 9.533, 25.541], [7.092, 2.532, 25.486], [7.005, 7.683, 21.461], [9.554, 9.62, 20.105], [9.904, 6.031, 25.539], [1.794, 4.283, 23.531], [9.737, 2.494, 18.116], [8.46, 2.53, 24.015], [8.461, 6.031, 24.014], [4.651, 2.536, 25.542], [5.825, 6.053, 21.257], [3.009, 2.296, 21.805], [7.178, 2.287, 15.652], [9.571, 4.279, 23.73], [8.273, 2.482, 21.858], [3.211, 2.535, 24.014], [7.044, 0.782, 23.53], [7.172, 10.064, 16.26], [5.796, 4.284, 25.118], [9.562, 2.627, 20.157], [7.041, 4.285, 23.531], [8.285, 4.351, 19.95], [1.794, 0.785, 23.529], [9.572, 7.782, 23.727], [9.515, 6.158, 19.979], [2.774, 4.307, 20.129], [2.787, 5.957, 21.995], [6.869, 0.953, 21.305], [1.182, 5.842, 16.533], [4.322, 7.785, 23.727], [9.904, 9.531, 25.541], [1.75, 0.589, 21.474], [0.558, 9.886, 15.661], [4.936, 4.596, 17.14], [0.304, 0.954, 20.098], [0.306, 1.915, 13.068], [4.514, 9.209, 18.011], [3.825, 3.337, 15.954], [7.25, 6.568, 15.078], [2.92, 9.461, 21.959], [7.624, 5.914, 13.565], [2.166, 1.35, 14.657], [3.111, 7.401, 19.829], [9.648, 1.496, 15.51], [8.307, 7.874, 19.936], [1.755, 3.893, 14.288], [3.597, 0.461, 18.399], [7.954, 9.631, 21.817], [2.313, 0.254, 17.107], [0.446, 6.013, 21.511], [10.235, 0.218, 11.995], [6.462, 5.194, 16.151], [4.052, 9.984, 15.33], [4.712, 7.866, 19.191], [6.148, 0.778, 15.764], [6.021, 7.729, 14.85], [1.568, 4.508, 21.379], [0.522, 3.023, 21.67], [5.853, 0.649, 13.942], [9.532, 6.072, 17.998], [2.347, 9.823, 15.092], [10.37, 7.906, 16.933], [5.361, 3.909, 18.926], [0.311, 4.398, 19.588]]}, "structure_after_r2SCAN": {"cell_angstrom": [10.5, 10.5, 31.0], "elements": "Si Si O O O O Si Si O Si Si Si O O Si O O O O O Si Si Si O Si Si O O Si Si O Si O O O O O Si Si O O O O O O O O O O O Si O Si O O O Si O O O Si O O O O O O O O Si Si O O O O O O O O Hf Hf O Hf Hf O O Hf O O Hf Hf O O O Hf O O O O O O O Hf O O Hf Hf Hf Hf O O Hf Hf O O O Hf Hf O O O O O O Hf O O Hf Hf O O O O Hf O O Hf O O O Hf O Hf O Dy O O Mo O O O O O O O Mo O O O O O O Mo Mo O Mo O O O Mo Dy O O", "tags": "01010001011101111101010101100000111011110001101110110101101000011001101012222211222222211221121212121111111222211221222111212212121221111122111111111111111111111111111111111", "positions_angstrom": [[0.085, 1.847, 6.529], [0.947, 7.929, 9.403], [5.733, 1.923, 9.192], [1.419, 5.122, 10.67], [9.48, 2.924, 5.898], [9.494, 8.159, 6.469], [8.336, 3.964, 6.525], [1.108, 7.976, 12.588], [6.788, 7.422, 6.239], [2.516, 3.965, 11.114], [6.85, 1.095, 10.004], [2.76, 6.663, 16.108], [6.843, 3.628, 5.95], [3.341, 4.808, 12.289], [2.541, 5.36, 13.565], [5.982, 6.693, 18.455], [3.406, 6.124, 14.714], [2.161, 9.062, 13.366], [8.656, 5.58, 6.42], [10.119, 8.364, 13.037], [0.212, 9.227, 6.82], [10.386, 5.348, 10.18], [4.4, 2.756, 8.797], [1.52, 2.945, 16.684], [8.275, 7.118, 6.901], [8.35, 7.348, 10.147], [1.209, 8.215, 11.004], [4.267, 8.167, 5.458], [3.259, 9.254, 6.208], [3.869, 7.798, 8.576], [1.657, 8.867, 6.097], [5.261, 3.991, 6.211], [5.257, 1.166, 17.04], [6.896, 7.529, 10.817], [9.361, 4.311, 15.906], [4.216, 2.88, 5.586], [1.443, 6.494, 13.142], [6.54, 0.024, 12.627], [5.905, 8.777, 10.611], [3.595, 3.47, 10.003], [1.594, 2.156, 5.98], [10.28, 0.24, 6.333], [2.362, 7.375, 9.004], [4.618, 8.133, 9.938], [2.244, 8.215, 16.021], [8.092, 7.309, 8.521], [6.601, 9.992, 9.74], [1.749, 2.726, 11.726], [8.358, 1.582, 9.638], [3.715, 9.208, 7.779], [2.579, 2.986, 15.432], [9.133, 8.722, 10.61], [5.203, 6.975, 6.137], [9.091, 3.135, 13.474], [8.313, 3.641, 8.105], [7.947, 9.776, 12.82], [9.357, 9.458, 12.071], [0.012, 2.103, 8.131], [0.065, 6.575, 9.077], [4.516, 6.73, 7.577], [3.172, 1.799, 6.257], [5.078, 5.465, 5.511], [3.427, 1.845, 7.868], [9.078, 6.057, 10.877], [9.935, 3.798, 10.028], [3.462, 0.288, 5.701], [4.916, 3.97, 7.824], [2.806, 10.335, 19.655], [6.653, 1.282, 11.615], [9.313, 2.744, 8.999], [8.898, 3.038, 15.037], [0.502, 9.185, 8.439], [8.433, 1.0, 19.875], [4.506, 4.399, 23.708], [2.029, 2.644, 25.466], [4.838, 6.149, 25.52], [10.088, 2.642, 25.521], [2.029, 6.146, 25.467], [8.904, 7.648, 15.842], [10.633, 4.501, 17.369], [3.395, 9.646, 23.993], [7.278, 9.648, 25.465], [5.983, 7.895, 25.095], [0.731, 4.391, 25.096], [4.505, 0.897, 23.709], [1.978, 7.897, 23.507], [0.73, 7.892, 25.094], [8.511, 6.204, 21.868], [10.152, 10.025, 18.103], [0.734, 0.892, 25.096], [8.646, 9.645, 23.993], [3.349, 2.207, 18.626], [0.562, 7.951, 19.659], [9.758, 0.893, 23.708], [0.356, 1.111, 17.018], [7.228, 7.892, 23.508], [5.479, 9.455, 12.035], [2.029, 9.644, 25.466], [0.602, 9.552, 21.62], [7.28, 6.148, 25.467], [3.861, 6.393, 17.249], [5.738, 8.789, 20.392], [7.152, 4.578, 21.395], [5.344, 1.017, 19.905], [6.012, 2.91, 21.52], [1.937, 7.94, 21.308], [4.536, 2.893, 20.17], [3.394, 6.148, 23.993], [5.98, 0.895, 25.095], [4.837, 9.645, 25.52], [7.276, 2.644, 25.465], [7.191, 7.8, 21.431], [9.759, 9.765, 20.091], [10.088, 6.143, 25.518], [1.978, 4.395, 23.51], [9.953, 2.628, 18.119], [8.645, 2.642, 23.994], [8.645, 6.143, 23.993], [4.835, 2.649, 25.521], [6.028, 6.162, 21.193], [3.241, 2.352, 21.759], [7.364, 2.576, 15.601], [9.756, 4.391, 23.709], [8.473, 2.599, 21.843], [3.395, 2.648, 23.993], [7.228, 0.894, 23.509], [7.662, 10.411, 16.347], [5.98, 4.396, 25.096], [9.779, 2.75, 20.162], [7.225, 4.397, 23.51], [8.507, 4.469, 19.947], [1.978, 0.898, 23.508], [9.756, 7.894, 23.706], [9.713, 6.291, 19.979], [2.99, 4.384, 20.115], [2.979, 6.071, 21.961], [7.069, 1.07, 21.269], [1.38, 5.935, 16.549], [4.506, 7.897, 23.706], [10.088, 9.643, 25.52], [1.98, 0.699, 21.456], [0.635, 10.043, 15.626], [5.148, 4.849, 17.128], [0.497, 1.082, 20.152], [0.364, 1.952, 13.073], [4.672, 9.257, 17.941], [4.0, 3.542, 15.976], [7.395, 6.909, 15.141], [3.141, 9.558, 21.933], [7.696, 6.442, 13.55], [2.337, 1.473, 14.685], [3.314, 7.467, 19.781], [9.844, 1.744, 15.433], [8.514, 8.0, 19.928], [1.914, 4.018, 14.318], [3.771, 0.507, 18.35], [8.125, 9.749, 21.793], [2.482, 0.328, 17.093], [0.643, 6.165, 21.508], [10.238, 0.274, 11.997], [6.632, 5.414, 16.05], [4.076, 9.936, 15.222], [4.895, 7.884, 19.085], [6.505, 0.979, 15.791], [6.198, 8.13, 15.106], [1.763, 4.649, 21.333], [0.743, 3.151, 21.669], [6.034, 0.637, 14.055], [9.728, 6.179, 18.011], [2.407, 9.925, 14.963], [10.578, 8.062, 17.032], [5.541, 4.002, 18.864], [0.545, 4.555, 19.626]]}, "notes_on_the_results": {"known_limit": "Where our DFT code holds a lanthanide's 4f shell in the core, it uses pslibrary's PAW files with an added f projector. That projector was set by agreement with VASP, so a repeat in VASP isn't wholly independent. "}, "run_times": ["melt and quench of 2 cells with the learned potential PET-MAD, 64 runs (173 atoms): 3,286 to 8,444 s each on 4 vCPUs (AMD EPYC, Intel Xeon).", "r²SCAN relaxation in our DFT code, 126 runs (173 atoms): 131 to 970 s each on 16 vCPUs (AMD EPYC, Intel Xeon).", "HSE06 single point in our DFT code, 4 runs (173 atoms): 811 to 1,374 s each on 16 vCPUs (AMD EPYC, Intel Xeon)."]}